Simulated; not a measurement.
{"material": "amorphous Hf₃₆Ta₃₃Si₃₁ oxide", "nominal_atomic_percent": {"Hf": 11.37, "O": 68.4, "Si": 9.79, "Ta": 10.43}, "how_its_cells_were_made": "The learned potential PET-MAD-S 1.6 cooled 6 melts of about 99 atoms (starting temperature 4400 to 4500 K) at 96 to 99 K/ps, with its pressure corrected to DFT's, to 45% of their starting temperature, and then to 300 K in a few ps. VASP, in r²SCAN+rVV10 without spin, then relaxed each glass's atoms and volume at 0 K. Springs kept the hot anions from pairing. So fast a quench leaves more disorder than a real glass has, and the composition may really crystallise or unmix.", "cells": 6, "density": {"method": "The volume that VASP's r²SCAN+rVV10 gave after the learned potential's quench.", "known_error": "It was 4% from the measured density (root mean square) in 45 oxide glasses and dense films.", "g_per_cm3": 6.42}, "thermal_conductivity": {"method": "Calculated by the harmonic theory of Allen and Feldman, in r²SCAN+rVV10 without spin, by our plane-wave PAW DFT code. That relaxed each cell's atoms again at its volume, to 0.003 eV/Å, and found its force constants by perturbation theory, at 500 eV and Γ. They were interpolated to 4×4×4 wavevectors, with the long-ranged forces of the Born charges. A mode's diffusivity sums its couplings to the others by the heat flux, and we gave that sum's delta function a Gaussian's standard deviation of 1.2 to 1.3 meV, which is four spacings of the lower half of the modes. The modes have Bose–Einstein statistics, and the structure is frozen at every temperature. Anharmonicity, the long free paths of sound waves, any electrons' heat and a film's interfaces are left out.", "known_error": "It usually reads low, and it failed its check on films. For about 55 bulk oxide glasses at room temperature, it gave a median 0.8 of the measured value, and 0.65 to 1.1 for eight in ten. About a quarter of those were measured as diffusivities, which we multiplied by our own heat capacities. For 19 oxide and nitride films the median was 0.8 too, but that range was 0.5 to 1.6, and it predicted the changes between one laboratory's films no better than assuming none. In–Zn and In–Ga–Zn oxides read 0.45 to 0.75, and no oxide of Hf or Zr could be checked. Other temperatures are nearly unchecked, and the cold values can be much lower still, as Si₃N₄'s was at 100 K.", "numerical_tests": "In tests on three to fourteen oxide cells each, other k-points, a higher cutoff or HSE06 moved the value at 300 K by under 2%. Twice the atoms moved Al₂O₃'s by 2%, and SiO₂'s by −1 ± 8%. VASP's force constants, with our own sum, agreed within 3% in two cells.", "cautions": ["Some of these results are doubtful; see the notes after them."], "at_300_k_w_per_m_k": 0.618, "its_standard_error_over_the_cells": 0.009, "by_cell_at_300_k_w_per_m_k": {"1": 0.599, "2": 0.595, "3": 0.618, "4": 0.631, "5": 0.652, "6": 0.615}, "thermal_diffusivity_at_300_k_mm2_per_s": 0.292, "by_temperature_w_per_m_k": {"100 K": 0.33, "150 K": 0.438, "200 K": 0.516, "250 K": 0.574, "300 K": 0.618, "400 K": 0.679, "500 K": 0.716, "600 K": 0.74}, "notes_on_the_results": {"cautions": ["In cell 6, some interpolated modes away from Γ are imaginary, and are left out."]}}, "minimum_thermal_conductivity": {"method": "Cahill and Pohl's formula, for comparison, with the speeds of sound from Voigt's averages of VASP's r²SCAN+rVV10 elastic constants. For those a learned potential proposed how the ions follow a strain.", "known_error": "For about 75 oxides and nitrides, the value at 300 K was a median 1.0 times the measured one, and 0.7 to 1.6 for eight in ten. Such cells' Young's moduli average about a fifth under the measured ones, so the speeds are probably a tenth low.", "longitudinal_and_transverse_speeds_km_per_s": [4.27, 2.36], "at_300_k_w_per_m_k": 0.81, "at_high_temperature_w_per_m_k": 0.88}, "thermodynamics": {"method": "Our harmonic sums over the same r²SCAN+rVV10 modes of our DFT code, at constant volume.", "known_error": "They weren't checked against measurements. They leave out anharmonicity, expansion, the glass transition and the configurational entropy.", "heat_capacity_j_per_g_k": {"100 K": 0.139, "150 K": 0.205, "200 K": 0.257, "250 K": 0.298, "300 K": 0.33, "400 K": 0.375, "500 K": 0.403, "600 K": 0.421}, "vibrational_entropy_at_300_k_j_per_k_and_mole_of_atoms": 18.7, "zero_point_energy_mev_per_atom": 79.9}, "vibrations": {"method": "Our sums over the same harmonic r²SCAN+rVV10 modes and Allen–Feldman diffusivities of our DFT code, with the cells pooled. A participation ratio is 1 where all atoms share a mode's energy equally.", "known_error": "They weren't checked against measurements. In four cells of various glasses, VASP's wavenumbers agreed within about 5 cm⁻¹ (root mean square). So small a cell describes the lowest band poorly, and overstates a localised mode's participation ratio.", "columns": ["per cent of the modes", "their mean diffusivity in mm²/s", "per cent of the conductivity at 300 K", "their mean participation ratio at Γ", "per cent of the infrared intensity at Γ, by the Born charges of every cell"], "by_wavenumber_per_cm": {"0 to 100": [9.9, 0.524, 25.1, 0.23, 0.5], "100 to 200": [16.5, 0.331, 25.6, 0.33, 3.1], "200 to 300": [14.8, 0.268, 17.2, 0.37, 7.8], "300 to 400": [13.0, 0.24, 12.2, 0.34, 11.7], "400 to 500": [11.3, 0.195, 7.5, 0.27, 12.0], "500 to 600": [8.5, 0.163, 3.9, 0.2, 11.6], "600 to 700": [6.6, 0.21, 3.2, 0.18, 11.1], "700 to 800": [4.9, 0.234, 2.1, 0.18, 11.6], "800 to 900": [4.3, 0.21, 1.3, 0.15, 9.3], "900 to 1000": [4.9, 0.162, 0.9, 0.12, 9.4], "1000 to 1100": [4.0, 0.214, 0.7, 0.12, 9.0], "1100 to 1200": [1.1, 0.186, 0.1, 0.07, 2.6], "1200 to 1300": [0.1, 0.043, 0.0, 0.02, 0.4]}}, "dielectric_response": {"method": "Perturbation theory in r²SCAN+rVV10 by our DFT code, on a shifted 2×2×2 mesh, with the ions' part from the harmonic modes at Γ. One soft mode can dominate that part in a cell, so these are medians over every cell.", "known_error": "These weren't themselves checked against measurements. In 356 oxide cells both constants were a median 2% above those of a method in VASP, whose static constant erred by about 25% against measured oxides. That one was 1.6 to 1.8 times too high for five of nine films with much La or Zr, and only 0.4 to 0.6 of the four highest measured constants, those of Nb₂O₅, SrTa₂O₆, LaLuO₃ and a bismuth borate.", "electronic_dielectric_constant": 3.53, "static_dielectric_constant": 12.6, "mean_born_charges_e": {"Hf": 4.88, "O": -2.19, "Si": 3.67, "Ta": 5.62}}, "run_times": ["r²SCAN+rVV10 relaxation, perturbation theory with a field and Allen–Feldman sums in our DFT code, 6 runs (98 to 102 atoms): 551 to 868 s each on 16 vCPUs (AMD EPYC, Intel Xeon)."]}